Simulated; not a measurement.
{"formula": "RbSc3F10", "space_group": "Pmma", "property": "surface energy and band edges", "of": {"face": "(0 1 1)", "termination": "half a plane of Sc2F4, with F at 0.37 Å beneath it as cut"}, "method": {"name": "r²SCAN on a slab", "program": "dft"}, "notes": ["The cut leaves half of one plane on each side, and a face that ends in a whole plane can have very different values.", "The cut breaks 12.5 Rb–F (3.14 to 3.51 Å) and 12.5 Sc–F (2.01 to 2.11 Å) bonds per nm², for the two new faces together.", "The slab is bare and stoichiometric. A learned potential (PET-OMat) chose its cut and starting positions, from which r²SCAN relaxed it, with its middle held.", "The remaining notes are on the crystal's structure and ground state.", "The gap of a halide in r²SCAN is typically 25 to 35% too narrow, by our tests."], "caution": "Some of these results are doubtful; see the notes after them.", "structure": {"cell": {"a": 7.921, "b": 7.587, "c": 6.605}, "sites": [["Rb", "2e", 0.25, 0, 0.0145], ["Sc", "2b", 0, 0.5, 0], ["Sc", "4h", 0, 0.2299, 0.5], ["F", "2d", 0, 0.5, 0.5], ["F", "2f", 0.25, 0.5, 0.0745], ["F", "4i", 0.0215, 0, 0.677], ["F", "4k", 0.25, 0.2193, 0.4381], ["F", "8l", 0.0467, 0.3044, 0.8024]], "relaxed_in": "r²SCAN", "starting_structure": "a calculated one from the Materials Cloud three-dimensional crystals database, as copied in the data set Massive Atomic Diversity", "slab": {"atoms": 84, "thickness_A": 14.9, "surface_cell": {"a": 7.92, "b": 10.06, "gamma": 90.0}}}, "values": {"surface_energy_J_per_m2": null, "ionisation_energy_eV": null, "electron_affinity_eV": null}, "ground_state": {"method": "r²SCAN", "program": "dft", "energy_above_hull_meV_per_atom": 2, "magnetic_order": "none"}, "notes_on_the_results": {"notes": ["More than 3.5 Å below the face, neighbouring atoms move 0.5 Å against each other as the slab relaxes, so it may no longer be a piece of this crystal. So its figures are unreliable, and none is given as a value."], "on_the_method": {"known_error": "None applies, since it gives no value."}}, "run_times": {"this_property": ["The learned potential PET-OMat, first guess at the structure, which DFT may not use (28 atoms): 15 s on 4 vCPUs (AMD EPYC).", "The learned potential PET-OMat, screening and relaxations of candidate slabs, 3 runs (at most 128 atoms): from 2.9 min (1 face) to 12 min (12 faces) on 16 vCPUs (AMD EPYC), summing to 18 min.", "r²SCAN relaxation in a fixed cell, 6 runs (cell with vacuum): from 25 s (56 atoms, 9 k-points, 8 steps) to 4.0 min (140 atoms, 6 k-points, 10 steps) on 16 vCPUs, summing to 10 min.", "r²SCAN single point, 7 runs (cell with vacuum): from 16 s (56 atoms, 12 k-points) to 2.3 min (140 atoms, 6 k-points) on 16 vCPUs (Intel Xeon), summing to 7.6 min.", "r²SCAN single point, 4 runs: from 32 s (28 atoms, 30 k-points) to 51 s (28 atoms, 48 k-points) on 4 vCPUs (Intel Xeon), summing to 2.6 min.", "r²SCAN single point with band energies, 2 runs (cell with vacuum): 43 s (84 atoms, 9 k-points, bands at 16 k-points) and 4.3 min (140 atoms, 6 k-points, bands at 14 k-points) on 16 vCPUs.", "r²SCAN single point with band energies, 2 runs (28 atoms, bands at 1 k-point): 17 s (16 k-points) and 28 s (3×3×3 k-mesh) on 4 vCPUs (Intel Xeon).", "HSE06 single point with band energies (28 atoms, 3×3×3 k-mesh, bands at 2 k-points): 30 s on 16 vCPUs (Intel Xeon).", "HSE06 single point (56 atoms, 4 k-points, cell with vacuum): 1.8 min on 16 vCPUs (Intel Xeon).", "Together these used 12 vCPU-hours.", "These runs were for 4 cuts of its faces together."]}}